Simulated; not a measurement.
{"fragment": "NH", "formula": "HN", "face": "RuAl(100)", "about": "Part of a network of reactions for the thermal atomic layer deposition of RuAl on itself. The slab was cut from the crystal at rev-vdW-DF2's lattice (a = 2.993 Å), and is 8.8 Å thick, with its lowest 57% of atoms held and Al outermost. In rev-vdW-DF2 it had the lowest surface energy of 8 endings of 5 low-index faces that aren't polar, each in its smallest cell, at chemical potentials midway between those of the film's equilibria with its two neighbouring solids. In rev-vdW-DF2's tests of this slab with Cl, CO and an adatom, a finer k-mesh than the energies' moved an energy of adsorption by up to 0.02 eV (0.9%), a wider cell (where the site was the same) by 0.02 eV (0.9%), and more held layers by 0.02 eV (1.2%), where the percentages are of those energies' mean size.", "method": "Plane-wave PAW DFT. rev-vdW-DF2 made the structures and vibrations, from starts that learned potentials proposed, and r²SCAN+rVV10, optB88-vdW and RPBE are single points on those structures. optB88-vdW is close kin to rev-vdW-DF2, so their agreement shows little, and RPBE has no dispersion, so it binds large fragments too weakly. A star marks what is adsorbed. Each fragment is alone in its cell on a clean face, where a film that grows is crowded and rough. Energies are electronic, with no zero-point energy unless they say so. The slab is Al48Ru36, with its lowest 48 atoms held, in a cell of 1.07 nm² by 25 Å, with a dipole correction. Its k-mesh is 2×2 shifted for structures and 3×3 for energies, which are extrapolated from a Gaussian smearing of 0.2 eV. Each energy had a search for lower electronic states. rev-vdW-DF2's also tested for a magnet, and the other methods have spin only where it found one. Free molecules and solids were relaxed in rev-vdW-DF2 too, in cells and meshes of their own, and each method has one cutoff for them and the slab. Atoms count as bonded within 1.22 times the sum of their covalent radii plus 0.1 Å, and hollows of different stacking aren't told apart. Wavenumbers are with the slab held still, so by the reduced mass the stretch of a bond to one of its atoms is too low, by up to about half where that atom is much the lighter.", "search": "The learned potential PET-MAD relaxed 32 starts, which were made by docking it at random sites. It then tried 16 changes to the lowest. Another learned potential relaxed 48 more starts. DFT relaxed 1 of the proposed structures.", "known_errors": ["Against 9 binding energies of H, O and small molecules on Ru, Rh and Ir, derived from measurements, the mean absolute error was 0.33 eV (29% of the mean size) in rev-vdW-DF2, 0.49 (43%) in r²SCAN+rVV10, 0.33 (29%) in optB88-vdW and 0.29 (25%) in RPBE. In rev-vdW-DF2, all of them were too strong. RPBE's error is mostly that of NH₃ and two alkanes, which it binds too weakly or not at all. In rev-vdW-DF2, 7 differences between them of over 0.2 eV (0.61 on average) were 25% off, and 100% had the right sign. So rev-vdW-DF2 missed our pass mark (0.2 eV and 25%, with differences under 50% off and 85% right in sign). Trends between faces are barely tested. No measured case had a halogen, a precursor or a large ligand, or was on Mo or a compound.", "A random 75 early fragments were searched again, about three times as hard and from another seed. In rev-vdW-DF2 that found a state over 0.1 eV lower (3% of a mean formation energy) in 6 of them, by at most 0.8 eV. The larger ones among them had had about 50 to 65 starts on PET-MAD, where later ones have 112."], "formation_energy_eV": {"reaction": "NH3(g) → NH* + H2(g)", "rev-vdW-DF2": -0.24, "r²SCAN+rVV10": -0.14, "optB88-vdW": -0.35, "RPBE": 0.18, "range": "0.53 eV, 233% of their mean size (0.21 eV without RPBE)", "signs": "differ, but only by RPBE's"}, "in_rev-vdW-DF2": {"bonded": "N to 2 Al", "bonds_to_the_slab_Å": {"N1–Al(s)": [1.88, 1.88]}, "own_bonds_Å": {"N1–H2": 1.03}, "bader_charge_e": -1.44, "bader_charges_e": {"N1": -1.75, "H2": 0.31}, "work_function_eV": {"clean": 3.36, "with_it": 3.47}, "largest_move_of_a_slab_atom_Å": 0.13, "wavenumbers_cm-1": "175 491 493 643 826 3319", "structure_Å": "N1 0.00 0.00 1.12; H2 0.39 0.59 1.86; Al(s) -1.57 0.27 0.12; Al(s) 0.86 -1.35 0.12"}, "run_times": ["a search for a fragment's poses with the learned potential PET-MAD (86 atoms): 105 s on 16 vCPUs (AMD EPYC).", "relaxations with a learned potential, and not DFT (86 atoms): 5 s on one shared H100.", "rev-vdW-DF2 relaxation of a slab, 2 runs (84 to 86 atoms): 28 to 62 s each on 16 vCPUs (AMD EPYC).", "rev-vdW-DF2 single point on a slab, with a search for lower electronic states, 3 runs (84 to 86 atoms): 19 to 412 s each on 16 vCPUs (AMD EPYC).", "r²SCAN+rVV10 single point on a slab, with a search for lower electronic states, 2 runs (84 to 86 atoms): 89 to 166 s each on 16 vCPUs (AMD EPYC).", "optB88-vdW single point on a slab, with a search for lower electronic states, 2 runs (84 to 86 atoms): 42 to 56 s each on 16 vCPUs (AMD EPYC).", "RPBE single point on a slab, with a search for lower electronic states, 2 runs (84 to 86 atoms): 21 to 48 s each on 16 vCPUs (AMD EPYC).", "rev-vdW-DF2 force constants of an adsorbate by finite differences in the DFT code (86 atoms): 179 s on 16 vCPUs (AMD EPYC)."]}